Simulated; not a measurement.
{"formula": "In3SeBr7", "space_group": "P3m1", "property": "band gap", "method": {"name": "HSE06, without phonons or spin–orbit coupling, but for the values that name the coupling", "program": "dft", "known_error": "In our tests on 31 oxides and halides of Zn, Cd, Ga, In, Ge, Sn or Sb, HSE06's gap was nearly always narrower than the measured one, by 0.55 eV on average."}, "notes": ["The change that spin–orbit coupling makes to the gap is from HSE06 made self-consistent with it.", "Coordinates of k are in the reciprocal axes of the conventional cell."], "structure": {"cell": {"a": 7.76, "c": 6.272}, "sites": [["In", "3d", 0.1585, 0.8415, 0], ["Se", "1a", 0, 0, 0.2465], ["Br", "1b", "1/3", "2/3", 0.746], ["Br", "3d", 0.4974, 0.5026, 0.2299], ["Br", "3d", 0.8348, 0.1652, 0.7393]], "relaxed_in": "r²SCAN+rVV10", "starting_structure": "a calculated one, made by putting other elements into a structure from the Materials Project or the Crystallography Open Database and relaxing it with the learned potential PET-OMat"}, "values": {"band_gap_eV": 3.09, "gap_type": "indirect", "valence_top_at": "K", "conduction_bottom_at": "Γ", "least_direct_gap_eV": 3.14, "least_direct_gap_at": "Γ", "band_gap_with_spin_orbit_eV": 2.96, "valence_top_with_spin_orbit_at": "near k = (0.08, 0.08, 0)", "least_direct_gap_with_spin_orbit_eV": 3.0}, "ground_state": {"method": "r²SCAN+rVV10", "program": "dft", "energy_above_hull_meV_per_atom": 14, "band_gap_eV": 2.54, "magnetic_order": "none"}, "run_times": {"this_property": ["HSE06 single point with band energies, 2 runs (11 atoms, bands at 4 k-points): 21 s (36 k-points) and 25 s (18 k-points) on 16 vCPUs (AMD EPYC).", "r²SCAN+SOC single point with band energies (11 atoms, 36 k-points, with a search for the band edges over many further k-points): 12 s on 16 vCPUs (AMD EPYC).", "HSE06+SOC single point with band energies (11 atoms, 18 k-points, bands at 1 k-point): 90 s on 16 vCPUs (AMD EPYC).", "r²SCAN single point, 2 runs (11 atoms): 8 s (36 k-points) and 20 s (150 k-points) on 4 vCPUs.", "r²SCAN single point with band energies, 2 runs (11 atoms, 36 k-points): 13 s (bands at 18 k-points) and 21 s (bands at 52 k-points) on 4 vCPUs (AMD EPYC).", "Together these used 44 vCPU-minutes."]}}